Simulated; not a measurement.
{"series": "CH3C(C)CH3* + O* → CH3C(C)CH2* + OH*, on the clean faces of conductors", "what_changes": "the face", "about": "These values are gathered from the members' own records, and the series may have further members that aren't given here. A pair of members is compared in the methods that have both. The methods disagree on it if two put it in opposite orders, each by more than any stated margin, and it's otherwise too close to tell if one is within that margin. Signs are counted likewise. A percentage is null where the mean size is within the margin. Agreement between methods doesn't show that they're right.", "quantities": [{"quantity": "the reaction's energy, in eV", "methods_and_checks": ["Plane-wave PAW DFT. rev-vdW-DF2 made the structures and vibrations, from starts that learned potentials proposed, and r²SCAN+rVV10, optB88-vdW and RPBE are single points on those structures. optB88-vdW is close kin to rev-vdW-DF2, so their agreement shows little, and RPBE has no dispersion, so it binds large fragments too weakly. A star marks what is adsorbed. Each fragment is alone in its cell on a clean face, where a film that grows is crowded and rough. Energies are electronic, with no zero-point energy unless they say so. Against 9 binding energies of H, O and small molecules on Ru, Rh and Ir, derived from measurements, the mean absolute error was 0.33 eV (29% of the mean size) in rev-vdW-DF2, 0.49 (43%) in r²SCAN+rVV10, 0.33 (29%) in optB88-vdW and 0.29 (25%) in RPBE. In rev-vdW-DF2, all of them were too strong. RPBE's error is mostly that of NH₃ and two alkanes, which it binds too weakly or not at all. In rev-vdW-DF2, 7 differences between them of over 0.2 eV (0.61 on average) were 25% off, and 100% had the right sign. So rev-vdW-DF2 missed our pass mark (0.2 eV and 25%, with differences under 50% off and 85% right in sign). Trends between faces are barely tested. No measured case had a halogen, a precursor or a large ligand, or was on Mo or a compound."], "members": [{"member": "Mo(110)", "rev-vdW-DF2": 0.42, "r²SCAN+rVV10": 0.39, "optB88-vdW": 0.53, "RPBE": 0.63}, {"member": "Ru(0001)", "rev-vdW-DF2": 0.46, "r²SCAN+rVV10": 0.42, "optB88-vdW": 0.58, "RPBE": 0.63}, {"member": "W(110)", "rev-vdW-DF2": 0.59, "r²SCAN+rVV10": 0.53, "optB88-vdW": 0.7, "RPBE": 0.76}], "agreement": {"margin": 0.05, "all methods but RPBE": {"on_each_member's_sign": {"agree": 3, "disagree": 0}, "on_each_pair's_order": {"agree": 2, "disagree": 0, "too_close_to_tell": 1}}, "all methods": {"on_each_member's_sign": {"agree": 3, "disagree": 0}, "on_each_pair's_order": {"agree": 2, "disagree": 0, "too_close_to_tell": 1}}, "r²SCAN+rVV10 against rev-vdW-DF2": {"on_each_member's_sign": {"agree": 3, "disagree": 0}, "on_each_pair's_order": {"agree": 2, "disagree": 0, "too_close_to_tell": 1}, "mean_difference": -0.0433, "mean_absolute_difference_as_percent_of_the_mean_size": 8.8, "mean_absolute_difference_in_changes_between_members_as_percent_of_their_mean_size": 17.6}, "optB88-vdW against rev-vdW-DF2": {"on_each_member's_sign": {"agree": 3, "disagree": 0}, "on_each_pair's_order": {"agree": 2, "disagree": 0, "too_close_to_tell": 1}, "mean_difference": 0.113, "mean_absolute_difference_as_percent_of_the_mean_size": 23.1, "mean_absolute_difference_in_changes_between_members_as_percent_of_their_mean_size": 5.9}, "RPBE against rev-vdW-DF2": {"on_each_member's_sign": {"agree": 3, "disagree": 0}, "on_each_pair's_order": {"agree": 2, "disagree": 0, "too_close_to_tell": 1}, "mean_difference": 0.183, "mean_absolute_difference_as_percent_of_the_mean_size": 37.4, "mean_absolute_difference_in_changes_between_members_as_percent_of_their_mean_size": 23.5}}}, {"quantity": "the barrier, as the rise from the reactants to the highest of them, the top and the products, in eV", "methods_and_checks": ["Plane-wave PAW DFT. rev-vdW-DF2 made the structures and vibrations, from starts that learned potentials proposed, and r²SCAN+rVV10, optB88-vdW and RPBE are single points on those structures. optB88-vdW is close kin to rev-vdW-DF2, so their agreement shows little, and RPBE has no dispersion, so it binds large fragments too weakly. A star marks what is adsorbed. Each fragment is alone in its cell on a clean face, where a film that grows is crowded and rough. Energies are electronic, with no zero-point energy unless they say so. Against 15 barriers of small molecules on Ru, Rh, Ir and NiAl, derived from measurements (three are those of functionals that match molecular beams, one of them RPBE), the mean absolute error was 0.41 eV (46% of the mean size) in rev-vdW-DF2, 0.50 (55%) in r²SCAN+rVV10, 0.35 (39%) in optB88-vdW and 0.16 (18%) in RPBE. On average rev-vdW-DF2 put the 7 from the gas 0.56 eV (77%) too low, the 5 splittings on the surface 0.29 eV (31%) too low and the 3 recombinations 0.28 eV (22%) too high. In rev-vdW-DF2, 29 differences between them of over 0.2 eV (0.87 on average) were 58% off, and 86% had the right sign. So rev-vdW-DF2 missed our pass mark (0.2 eV and 25%, with differences under 50% off and 85% right in sign). RPBE met it. Trends between faces are barely tested. No measured case had a halogen, a precursor or a large ligand, or was on Mo or a silicide."], "members": [{"member": "Mo(110)", "rev-vdW-DF2": 1.24, "r²SCAN+rVV10": 1.26, "optB88-vdW": 1.28, "RPBE": 1.27}, {"member": "Ru(0001)", "rev-vdW-DF2": 1.32, "r²SCAN+rVV10": 1.45, "optB88-vdW": 1.34, "RPBE": 1.3}, {"member": "W(110)", "rev-vdW-DF2": 1.29, "r²SCAN+rVV10": 1.31, "optB88-vdW": 1.32, "RPBE": 1.29}], "agreement": {"margin": 0.05, "all methods but RPBE": {"on_each_member's_sign": {"agree": 3, "disagree": 0}, "on_each_pair's_order": {"agree": 1, "disagree": 0, "too_close_to_tell": 2}}, "all methods": {"on_each_member's_sign": {"agree": 3, "disagree": 0}, "on_each_pair's_order": {"agree": 0, "disagree": 0, "too_close_to_tell": 3}}, "r²SCAN+rVV10 against rev-vdW-DF2": {"on_each_member's_sign": {"agree": 3, "disagree": 0}, "on_each_pair's_order": {"agree": 1, "disagree": 0, "too_close_to_tell": 2}, "mean_difference": 0.0567, "mean_absolute_difference_as_percent_of_the_mean_size": 4.4, "mean_absolute_difference_in_changes_between_members_as_percent_of_their_mean_size": 137.5}, "optB88-vdW against rev-vdW-DF2": {"on_each_member's_sign": {"agree": 3, "disagree": 0}, "on_each_pair's_order": {"agree": 1, "disagree": 0, "too_close_to_tell": 2}, "mean_difference": 0.03, "mean_absolute_difference_as_percent_of_the_mean_size": 2.3, "mean_absolute_difference_in_changes_between_members_as_percent_of_their_mean_size": 25.0}, "RPBE against rev-vdW-DF2": {"on_each_member's_sign": {"agree": 3, "disagree": 0}, "on_each_pair's_order": {"agree": 0, "disagree": 0, "too_close_to_tell": 3}, "mean_difference": 0.00333, "mean_absolute_difference_as_percent_of_the_mean_size": 1.3, "mean_absolute_difference_in_changes_between_members_as_percent_of_their_mean_size": 62.5}}}]}